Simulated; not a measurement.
{"formula": "Pu2Br4Cl", "space_group": "R-3m", "property": "band gap", "method": {"name": "HSE06, without phonons or spin–orbit coupling", "program": "dft"}, "notes": ["HSE06 exaggerates a metal's splitting of the spins, and can make a half-metal of one that really has no such gap, or no moments.", "The calculation keeps the crystal's symmetry, so it could miss a gap that needs orbitals or charges to order, or atoms to pair.", "The remaining notes are on the crystal's structure and ground state.", "A partly filled 5f shell has several states in r²SCAN, and a calculation can end in one that is up to 0.1 eV per atom above the lowest, with another gap and another ranking of the magnetic orders. In our tests, r²SCAN's volumes for metals with moments on plutonium ran from 6% too small to 10% too large. In our tests, r²SCAN put plutonium's dihalides, Pu₂Cl₅ and Pu₂Br₅ 50 to 150 meV per atom below mixtures of the metal and the trihalide. That is doubtful, since a study of the phase diagram of Pu and PuCl₃ found no lower chloride (Los Alamos report LADC-5728).", "The ground state's moments on plutonium are the spins alone, without the orbital moments that spin–orbit coupling brings. The real moments on plutonium, and their order, may be quite different, and in many such metals they vanish.", "DFT can miss strong correlation in the 5f bands of plutonium, so the real states at the Fermi level may be quite different.", "Without a U, r²SCAN+rVV10 can turn an insulating oxide or halide with moments into a metal.", "r²SCAN+rVV10 can give a metal moments that are too large, or that the real one lacks, and can choose the wrong order."], "caution": "Some of these results are doubtful; see the notes after them.", "values": {"band_gap_eV": 0.0, "gap_of_one_spin_eV": 5.45}, "structure": {"cell": {"a": 5.113, "c": 29.262}, "sites": [["Pu", "6c", 0, 0, 0.0935], ["Br", "6c", 0, 0, 0.201], ["Br", "6c", 0, 0, 0.4004], ["Cl", "3a", 0, 0, 0]], "relaxed_in": "r²SCAN+rVV10", "starting_structure": "a calculated one from the Alexandria database"}, "ground_state": {"method": "r²SCAN+rVV10", "program": "dft", "energy_above_hull_meV_per_atom": 67, "band_gap_eV": 0.0, "band_gap_with_spin_orbit_eV": 0.0, "magnetic_order": "ferromagnetic", "kind_of_order_is_decided_in_this_method": false}, "notes_on_the_results": {"notes": ["The bands touch, cross or nearly do, so any gap is under 0.05 eV.", "The band edges aren't followed once the gap has closed, so how far the bands overlap or have crossed is unknown.", "It is a half-metal in HSE06: the minority spin has a gap of 5.45 eV, with the Fermi level about 3.4 eV above the gap's lower edge.", "In r²SCAN+rVV10 it is a half-metal too.", "The remaining notes are on the crystal's structure and ground state.", "The magnetic order is undecided, since the lowest states are too close to rank with confidence.", "A distortion to a lower symmetry strains the crystal by up to 1.0% and shifts atoms by up to 0.01 Å, which is averaged out in the structure that is given."], "on_the_method": {"known_error": "In our tests HSE06 and r²SCAN disagreed on which magnets are half-metals, as on Co₂MnSi and Co₂FeSi, and we have no test of one spin's gap against measurement."}}, "run_times": {"this_property": ["HSE06 single point with band energies, 2 runs (7 atoms, 81 k-points, bands at 10 k-points, spin-polarised): 7.8 to 9.4 min each on 16 vCPUs (Intel Xeon).", "PBEsol+U single point, 3 runs (7 atoms, 15 k-points, spin-polarised): 13 to 17 s each on 4 vCPUs (Intel Xeon), summing to 45 s.", "PBEsol+U search for the lowest filling of the orbitals (7 atoms, 15 k-points, spin-polarised, light settings): 39 s on 4 vCPUs (Intel Xeon).", "Together these used 4.7 vCPU-hours."]}}